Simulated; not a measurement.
{"formula": "PbU4O12", "space_group": "C2/m", "property": "magnetic ordering temperature, exchange couplings and magnons", "method": {"name": "r²SCAN+U (U = 1 eV on uranium) fit to collinear orders' energies, with a classical Monte Carlo", "program": "The DFT code and UppASD 6.0.2", "known_error": "Our tests had too few crystals with such spins to give its error."}, "notes": ["These values belong to the calculated collinear order, which may well not be the real one, and another order would have others.", "The couplings are from the energies of collinear orders, with the relaxed crystal held. 20 runs were made, in cells of up to 34 atoms. The k-meshes have 18 to 32 points.", "The Curie–Weiss temperature is much rougher than an ordering temperature, and can have the wrong sign where couplings compete.", "With the same couplings, quantum spins S would have mean-field and Curie–Weiss temperatures (S + 1)/S times as large as these classical ones.", "With a U the couplings and magnons may still be too strong. Classical spins order too low, which can hide that in the temperature.", "An element's sites are numbered as they come in the structure.", "The remaining notes are on the crystal's structure and ground state.", "The ground state's moments on uranium are the spins alone, without the orbital moments that spin–orbit coupling brings. The real moments on uranium, and their order, may be quite different, or they may vanish.", "In our tests on UO₂, CeO₂ and CeF₃, the gap in r²SCAN+U was about 1 to 3 eV too narrow (against the measured gaps in Chen and Kaltsoyannis, J. Phys. Chem. C 126, 11426, 2022; Lukens et al., Chemical Science, 2023; and Itoh et al., Journal of Luminescence, 2009).", "With spin–orbit coupling a gap in r²SCAN+U is usually too narrow, so it needn't be nearer the real one than the gap without.", "r²SCAN+U can choose the wrong magnetic order, or give one to a crystal that really has none.", "With a U, an order of the f orbitals can distort a crystal far more than it really does."], "values": {"neel_temperature_K": null}, "structure": {"cell": {"a": 11.803, "b": 8.411, "c": 8.311, "beta": 134.55}, "sites": [["Pb", "2a", 0, 0, 0], ["U", "4e", 0.25, 0.25, 0], ["U", "4f", 0.25, 0.25, 0.5], ["O", "4i", 0.2413, 0, 0.4498], ["O", "4i", 0.2451, 0, 0.0367], ["O", "8j", 0.0037, 0.2431, 0.7949], ["O", "8j", 0.2231, 0.2227, 0.7063]], "relaxed_in": "r²SCAN+U (U = 1 eV on uranium)", "starting_structure": "a calculated one from the Alexandria database"}, "ground_state": {"method": "r²SCAN+U", "program": "dft", "energy_above_hull_meV_per_atom": 47, "magnetic_order": "antiferromagnetic"}, "notes_on_the_results": {"notes": ["Because of the f moments of U, none of the figures below is given as a value.", "They are fitted to E = −Σ J e·e over pairs of unit vectors, so a positive J favours parallel spins. There are 10 couplings, out to 8.4 Å, which take in those of longer bonds. Of the couplings, 2 are too small to tell from none, and taken as none. The fit misses the energies by 0.00 meV per spin, where those energies span 5.5 meV per spin. The spins are U1 1.0 μB, by the orders' net moments. Spin–orbit coupling is left out, and the functional describes the f moments of U badly, so what follows may be far from the truth.", "The chief couplings in meV, each with the first atom's number of such neighbours and how their spins lie: U1–U1 −2.57 (2 at 4.21 Å, opposed), −0.04 (2 at 5.90 Å, opposed), 0.00 (2 at 5.92 Å, opposed), −0.01 (2 at 7.25 Å, parallel), 0.00 (2 at 7.25 Å, parallel), +0.08 (2 at 8.31 Å, parallel), +0.05 (2 at 8.41 Å, parallel), +0.02 (2 at 8.41 Å, parallel).", "All of one atom's couplings add up to: U1 +5.49 meV. In such a sum each counts as positive where it favours this order. In the model, parallel spins lie 5.2 meV per spin above this order, with the structure held.", "In the model this order is stable against every small turn, so no spiral, canting or other order lies lower.", "In a classical Monte Carlo (UppASD) it orders at 7.3 K, against 21 K in mean field. The Curie–Weiss temperature is −19 K for these classical spins.", "Magnons, by UppASD's linear spin-wave theory without anisotropy: their band is 12 meV wide, and long waves travel at 6.7 km/s in the fastest direction and 2.0 in the slowest.", "The remaining notes are on the crystal's structure and ground state.", "The crystal's relaxation began in space group I4/mmm with 17 atoms in the primitive cell, and didn't keep that symmetry."]}, "run_times": {"this_property": ["r²SCAN+U single point, 19 runs (spin-polarised): from 32 s (34 atoms, 3×3×3 k-mesh) to 2.9 min (34 atoms, 18 k-points) on 16 vCPUs, summing to 27 min.", "r²SCAN+U single point (17 atoms, 32 k-points, spin-polarised): 94 s on 4 vCPUs (Intel Xeon).", "UppASD, classical Heisenberg Monte Carlo temperature scan with the model's ground state and spin waves (2 spins and 16 couplings per cell, supercells of some thousands of spins): 21 s on 16 vCPUs (AMD EPYC).", "Together these used 7.3 vCPU-hours."]}}